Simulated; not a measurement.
{"formula": "Rb2MnBr5", "space_group": "I4mm", "property": "Bader charges", "method": {"name": "r²SCAN+U+rVV10 (U = 1.7 eV on Mn), with Bader's analysis of the density", "program": "our DFT code", "known_error": "In our tests on over 100 crystals, our DFT code's and VASP's mean charges of an element differed by 0.01 e in the median, and by about 0.3 e at most, in perchlorates, where our DFT code's match a calculation with all the electrons."}, "notes": ["A Bader charge is not an oxidation state: in a salt it's usually smaller, and in an alloy it also counts how the atoms share the space.", "Our own script averages the atoms' charges, and gives any maximum of the density on a bond between two like atoms of a non-metal or metalloid to those atoms.", "The remaining notes are on the crystal's structure and ground state.", "In our tests on five chlorides and bromides, the gap in r²SCAN with a U was up to 1.5 eV too narrow.", "r²SCAN+U+rVV10 can choose the wrong magnetic order, or give one to a crystal that really has none."], "structure": {"cell": {"a": 7.593, "c": 9.627}, "sites": [["Rb", "4b", 0, 0.5, 0], ["Mn", "2a", 0, 0, 0.2131], ["Br", "2a", 0, 0, 0.954], ["Br", "8c", 0.2282, 0.2282, 0.2542]], "relaxed_in": "r²SCAN+U+rVV10 (U = 1.7 eV on Mn)", "starting_structure": "a calculated one from the Alexandria database"}, "values": {"mean_charges_e": {"Rb": 0.87, "Mn": 1.37, "Br": -0.62}, "mean_basin_volumes_Å3": {"Rb": 29.0, "Mn": 12.2, "Br": 38.2}}, "ground_state": {"method": "r²SCAN+U+rVV10", "program": "our DFT code", "energy_above_hull_meV_per_atom": 45, "magnetic_order": "ferromagnetic"}, "notes_on_the_results": {"notes": ["The basins leave out 6% of the cell, where the density is under 0.001 electrons per bohr³."]}, "run_times": {"this_property": ["Our DFT code, r²SCAN+U+rVV10 single point with Bader charges (8 atoms, 256 k-points, spin-polarised): 47 s on 16 vCPUs (Intel Xeon)."]}}